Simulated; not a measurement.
{"formula": "CoRuZnGa", "space_group": "I-4m2", "property": "Bader charges", "method": {"name": "r²SCAN, with Bader's analysis of the density", "program": "our DFT code", "known_error": "In our tests on over 100 crystals, our DFT code's and VASP's mean charges of an element differed by 0.01 e in the median, and by about 0.3 e at most, in perchlorates, where our DFT code's match a calculation with all the electrons."}, "notes": ["A Bader charge is not an oxidation state: in a salt it's usually smaller, and in an alloy it also counts how the atoms share the space.", "Our own script averages the atoms' charges, and gives any maximum of the density on a bond between two like atoms of a non-metal or metalloid to those atoms.", "Electrons between the atoms, as in an electride, count as an atom's unless the density has a maximum there.", "The remaining notes are on the crystal's structure and ground state.", "r²SCAN puts the magnetic metals Cr, Fe and Co too low in energy beside many of their compounds, so one that has been made can seem unstable, most of all where that element is among its competing phases.", "r²SCAN can give a metal moments that are too large, or that the real one lacks, and can choose the wrong order."], "values": {"mean_charges_e": {"Co": 0.09, "Ru": -0.68, "Zn": 0.27, "Ga": 0.32}, "mean_basin_volumes_Å3": {"Co": 11.8, "Ru": 17.0, "Zn": 11.1, "Ga": 12.1}}, "structure": {"cell": {"a": 3.979, "c": 6.559}, "sites": [["Co", "2a", 0, 0, 0], ["Ru", "2b", 0, 0, 0.5], ["Zn", "2c", 0, 0.5, 0.25], ["Ga", "2d", 0, 0.5, 0.75]], "relaxed_in": "r²SCAN", "starting_structure": "a calculated one from the Alexandria database"}, "ground_state": {"method": "r²SCAN", "program": "our DFT code", "energy_above_hull_meV_per_atom": 111, "magnetic_order": "antiferromagnetic"}, "notes_on_the_results": {"notes": ["The remaining notes are on the crystal's structure and ground state.", "The crystal's relaxation began in space group F-43m with 4 atoms in the primitive cell, and didn't keep that symmetry."]}, "run_times": {"this_property": ["Our DFT code, r²SCAN single point with Bader charges (8 atoms, 810 k-points, spin-polarised): 73 s on 4 vCPUs (Intel Xeon)."]}}